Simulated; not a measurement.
{"formula": "Ti3Ga7", "space_group": "C2/m", "property": "orbital make-up of the electronic states", "method": {"name": "r²SCAN, with Löwdin's projections of the states", "program": "our DFT code", "known_error": "In our tests on 61 crystals, our DFT code and VASP agreed within 0.05 eV on a centre and 1 point on a share nine times in ten, but another choice of orbitals often changes a share by 10 to 60% of itself, and typically moves a centre by 0.1 eV, or by 0.3 for an early metal's d and 0.7 for a metal's p."}, "notes": ["Our DFT code projects the states on free atoms' orbitals, made orthogonal by Löwdin's method, and our own script averages over energy, so counts and shares are approximate.", "A shell's centre is the mean energy of the middle 80% of its filled states, over all its element's atoms, and its marks are the means around their 10% and 90% points. Its count includes its share of the bonds, so a formally empty shell has one too.", "Energies are from the Fermi level, and states are counted down to −17 eV. A shell may have gaps between its marks, so its centre is a mean and needn't be a level. Weight in a distant band can pull a mark far out, and the centre too.", "Densities of states are of both spins, and are converged to about 5%, except beside narrow peaks and in dips. Those at the Fermi level are averaged over about 0.1 eV, so beside a steep edge they take in its tail.", "The rest of the states lies in shells that aren't named, such as most elements' outer s, or in no orbital, as between the atoms. Most metals' empty p shells aren't projected on, so their neighbours' counts and shares take in part of that weight."], "values": {"filled_shells": {"Ti 3d": {"electrons_per_atom": 3.1, "centre_eV": -1.87, "lower_mark_eV": -5.3, "upper_mark_eV": -0.4}, "Ga 4s": {"electrons_per_atom": 1.0, "centre_eV": -6.85, "lower_mark_eV": -10.7, "upper_mark_eV": -2.6}, "Ga 4p": {"electrons_per_atom": 2.2, "centre_eV": -4.16, "lower_mark_eV": -9.2, "upper_mark_eV": -1.2}}, "states_at_the_fermi_level_per_eV_per_atom": 0.44, "mean_states_per_eV_per_atom_in_ranges_from_the_fermi_level": {"−1.5 to 0 eV": 0.45, "−0.3 to 0 eV": 0.42, "0 to 0.3 eV": 0.39, "0 to 1.5 eV": 0.61}, "shares_at_the_fermi_level_percent": {"Ti 3d": 67, "Ga 4p": 22, "Ga 4s": 7, "the rest": 4}, "states_at_the_fermi_level_per_eV_per_atom_of_its_element": {"Ti 3d": 0.98, "Ga 4s": 0.041, "Ga 4p": 0.14}}, "structure": {"cell": {"a": 14.566, "b": 3.841, "c": 5.579, "beta": 99.11}, "sites": [["Ti", "2a", 0, 0, 0], ["Ti", "4i", 0.1865, 0, 0.5954], ["Ga", "2c", 0, 0, 0.5], ["Ga", "4i", 0.2092, 0, 0.1089], ["Ga", "4i", 0.3917, 0, 0.7101], ["Ga", "4i", 0.4056, 0, 0.2047]], "relaxed_in": "r²SCAN", "starting_structure": "a calculated one from the Alexandria database"}, "ground_state": {"method": "r²SCAN", "program": "our DFT code", "energy_above_hull_meV_per_atom": 16, "magnetic_order": "none"}, "notes_on_the_results": {"notes": ["Within 1.5 eV of the Fermi level the density of states, per eV and atom and averaged over about 0.1 eV, is highest (1.21) at the upper end of that range. Within 1.5 eV of the Fermi level it is lowest (0.30) at −0.45 eV."]}, "run_times": {"this_property": ["Our DFT code, r²SCAN single point with density of states (10 atoms, 700 k-points, 3,888-point k-mesh for the density of states): 68 s on 16 vCPUs (AMD EPYC)."]}}